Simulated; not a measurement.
{"material": "amorphous Si₅₀N₃₄H₁₆ at 2.310 g/cm³", "nominal_atomic_percent": {"H": 16.0, "N": 34.0, "Si": 50.0}, "how_its_cells_were_made": "Learned potentials (NEPs) cooled 6 melts of about 112 atoms (starting temperature 3200 to 3800 K) at 7 to 34 K/ps, at the stated density. Of several coolings of each, the amorphous one of lowest energy was annealed by the learned potential PET-MAD. The amorphous ones were 6 from NEP89. VASP, in r²SCAN+rVV10 without spin, then relaxed each glass's atoms at 0 K. Springs hindered gas molecules from forming while it was hot. The density is an input. So fast a quench leaves far more dangling bonds than a real film has, and the composition may really crystallise or unmix.", "cell": "Number 5 of 6. One cell's values scatter about the glass's.", "atoms_in_the_cell": {"H": 18, "N": 38, "Si": 56}, "structure": {"method": "A learned potential's quench, last relaxed in r²SCAN+rVV10 by our DFT code.", "cubic_cell_side_angstrom": 11.513, "positions_angstrom": {"H": [[2.02, 4.85, 7.32], [4.76, 4.3, 10.37], [7.43, 2.83, 11.33], [2.92, 4.15, 10.16], [2.09, 2.87, 7.92], [4.44, 2.2, 9.8], [9.81, 11.28, 1.37], [10.72, 3.16, 2.78], [11.02, 4.53, 8.62], [4.49, 7.69, 2.65], [0.52, 10.82, 1.39], [1.19, 9.29, 11.24], [11.1, 3.85, 10.99], [9.91, 1.92, 0.32], [10.88, 9.4, 1.23], [7.62, 0.69, 1.18], [2.32, 8.78, 2.0], [11.11, 10.47, 3.63]], "N": [[9.49, 4.43, 4.71], [6.85, 1.33, 9.29], [7.01, 4.46, 9.39], [5.74, 7.4, 4.88], [5.84, 2.85, 3.52], [3.95, 1.07, 2.39], [9.26, 2.81, 9.43], [0.42, 8.09, 4.38], [1.92, 6.12, 2.82], [7.89, 2.28, 5.53], [6.81, 4.83, 5.25], [1.61, 4.22, 0.92], [6.9, 6.6, 7.39], [8.72, 4.57, 7.33], [1.56, 7.44, 6.98], [8.42, 7.04, 4.81], [9.03, 6.54, 0.5], [3.54, 8.98, 5.1], [5.03, 0.02, 11.18], [4.86, 5.31, 2.97], [2.46, 7.6, 9.72], [10.57, 8.65, 1.84], [1.17, 1.7, 1.54], [0.04, 3.47, 3.27], [4.21, 8.81, 0.1], [2.87, 3.52, 3.36], [3.26, 6.0, 5.22], [5.19, 6.75, 9.78], [4.29, 3.51, 1.0], [0.54, 6.82, 0.35], [4.24, 7.42, 7.35], [10.52, 6.25, 2.87], [7.71, 5.26, 2.75], [6.23, 5.57, 0.49], [3.46, 6.18, 0.49], [0.58, 5.44, 5.16], [7.01, 7.89, 2.03], [3.03, 9.82, 7.79]], "Si": [[10.0, 9.03, 6.99], [7.87, 5.61, 8.42], [0.66, 0.33, 2.49], [4.29, 2.74, 2.6], [1.95, 1.33, 11.51], [11.17, 4.01, 4.86], [10.51, 2.54, 10.62], [2.79, 8.09, 8.07], [4.72, 5.18, 1.23], [6.98, 6.52, 5.64], [8.87, 8.73, 4.92], [10.72, 9.02, 3.53], [7.39, 9.1, 0.74], [8.38, 11.03, 1.72], [0.52, 6.49, 3.78], [8.04, 11.07, 4.09], [1.82, 5.89, 1.09], [1.85, 5.86, 6.26], [4.17, 7.45, 5.6], [4.97, 0.24, 5.77], [7.59, 2.85, 9.86], [9.07, 5.77, 3.75], [0.64, 8.62, 6.04], [5.68, 7.46, 8.26], [3.21, 5.23, 3.67], [6.55, 1.58, 4.61], [9.97, 3.62, 8.06], [6.29, 9.61, 8.91], [4.55, 10.81, 7.94], [7.51, 6.29, 1.4], [10.16, 10.96, 9.7], [2.84, 3.44, 11.46], [5.53, 9.84, 11.08], [5.16, 0.9, 9.66], [4.51, 10.04, 4.06], [7.84, 11.39, 8.98], [3.77, 0.23, 0.85], [8.22, 3.96, 5.77], [3.86, 7.34, 10.78], [2.81, 0.17, 3.42], [0.48, 0.92, 9.72], [9.46, 11.21, 7.39], [1.42, 3.23, 2.33], [5.77, 8.17, 3.26], [11.03, 2.36, 6.41], [10.38, 8.61, 9.39], [9.23, 1.1, 5.55], [2.48, 10.0, 6.1], [8.6, 7.46, 10.51], [6.33, 4.54, 3.61], [2.7, 0.74, 5.68], [10.52, 7.01, 1.29], [3.49, 9.55, 1.53], [0.93, 7.98, 10.55], [5.85, 5.25, 10.35], [1.4, 1.61, 7.54]]}}, "density": {"method": "It's an input.", "g_per_cm3": 2.31}, "pressure": {"method": "The static pressure at that density, in r²SCAN+rVV10 by our DFT code.", "known_error": "It was within 1.5 GPa of VASP's in 19 films. It depends on the quench, and isn't a prediction of a deposited film's stress.", "gpa": -1.9}, "thermal_conductivity": {"method": "Calculated by the harmonic theory of Allen and Feldman, in r²SCAN+rVV10 without spin, by our plane-wave PAW DFT code. That relaxed the cell's atoms again at its volume, to 0.003 eV/Å, and found its force constants by perturbation theory, at 500 eV and the k-point (¼, ¼, ¼). They were interpolated to 4×4×4 wavevectors, with the long-ranged forces of the Born charges. A mode's diffusivity sums its couplings to the others by the heat flux, and we gave that sum's delta function a Gaussian's standard deviation of 1.5 meV, which is four spacings of the lower half of the modes. The modes have Bose–Einstein statistics, and the structure is frozen at every temperature. Anharmonicity, the long free paths of sound waves, any electrons' heat and a film's interfaces are left out.", "known_error": "It failed its check, and can read far too low. For 17 films of silicon nitride, silicon and carbon at room temperature, it gave a median 0.7 of the measured value, and 0.4 to 1.0 for eight in ten. It told them apart no better than one constant does. Hydrogenated silicon came out at a third of the measured value, and a bulk diamond-like carbon at under a tenth. Three carbon films read 0.8 to 1.5 at room temperature, and 0.4 to 0.9 at 100 K.", "cautions": ["Some of these results are doubtful; see the notes after them."], "at_300_k_w_per_m_k": 0.78, "along_x_y_and_z_at_300_k_w_per_m_k": [0.818, 0.678, 0.845], "by_temperature_w_per_m_k": {"100 K": 0.358, "150 K": 0.523, "200 K": 0.639, "250 K": 0.721, "300 K": 0.78, "400 K": 0.858, "500 K": 0.904, "600 K": 0.933}, "notes_on_the_results": {"cautions": ["In this cell, halving or doubling the Gaussian changes the value at 100 K by 12%."]}}, "dielectric_response": {"method": "Perturbation theory in r²SCAN+rVV10 by our DFT code, on a shifted 2×2×2 mesh, with the ions' part from the harmonic modes at Γ. One soft mode can dominate that part in a cell.", "known_error": "These weren't checked against measurements, and defect levels in a quenched cell's gap can inflate them. In 16 cells the electronic constant was a median 7% above that of a method in VASP, and the static one 11%.", "electronic_dielectric_constant": 6.8, "static_dielectric_constant": 10.0, "mean_born_charges_e": {"H": -0.38, "N": -2.74, "Si": 1.98}}, "run_times": ["r²SCAN+rVV10 relaxation, perturbation theory with a field and Allen–Feldman sums in our DFT code (112 atoms): 889 s on 16 vCPUs (AMD EPYC)."]}